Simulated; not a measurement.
{"formula": "YTiO3", "space_group": "Pnma", "property": "the optical frequencies, with the atoms that move in each", "method": {"name": "lattice dynamics at Γ, starting from the crystal as relaxed in BEEF-vdW", "program": "VASP 6.6.1", "run_in": "BEEF-vdW", "as_run": ["VASP calculated the vibrations at Γ from displacements in BEEF-vdW, for the relaxed crystal, in its magnetic order."], "in_general": "The harmonic frequencies at the zone centre of the primitive cell are calculated in the ground state's own method and magnetic order, for a metal or an insulator. They leave out the longitudinal shift, anharmonicity and the rest of the zone, so they can't show that a crystal is stable. Against 15 or more crystals' measurements, r²SCAN's and HSE06's highest frequency was typically 2 or 3% off, more if soft. Our DFT code gives the force constants, or VASP the forces on displaced atoms, from which our own scripts take them. The scripts impose the crystal's symmetry and the acoustic sum rule, and find the modes.", "caveats": ["The ground state's runs didn't search the filling of the open d or f shell, so a state of lower energy, perhaps with a gap, may have been missed."]}, "notes": ["VASP calculated the vibrations at Γ from displacements in BEEF-vdW, for the relaxed crystal, in its magnetic order."], "structure": {"cell": {"a": 5.728, "b": 7.706, "c": 5.352}, "sites": [["Y", "4c", 0.071, 0.25, 0.477], ["Ti", "4a", 0, 0, 0], ["O", "4c", 0.4536, 0.25, 0.6223], ["O", "8d", 0.1961, 0.5583, 0.6903]], "relaxed_in": "BEEF-vdW", "starting_structure": "a measured one from the Crystallography Open Database"}, "values": {"lowest_optical_vibration_at_Γ_in_cm⁻¹": 92, "highest_vibration_at_Γ_without_the_longitudinal_shift_in_cm⁻¹": 503}, "notes_on_the_results": {"notes": ["Optical vibrations at Γ in cm⁻¹, each with the element that has the largest share of its kinetic energy: 92 (69% Y), 125 (74% Y), 128 (93% Y), 133 (92% Y), 138 (67% Y), 138 (74% Y), 145 (91% Y), 154 (52% O), 157 (81% Y), 163 (40% Ti), 185 (45% Y), 187 (74% Ti), 198 (97% Y), 212 (37% Y), 218 (89% Ti), 237 (75% Ti), 245 (74% O), 256 (79% O), 264 (55% O), 274 (93% O), 280 (66% Ti), 284 (72% Ti), 298 (98% O), 301 (92% O), 301 (46% O), 301 (98% O), 310 (95% O), 312 (74% Ti), 320 (94% O), 320 (72% O), 328 (60% O), 334 (65% Ti), 338 (66% Ti), 341 (51% O), 345 (67% O), 359 (99% O), 375 (80% O), 383 (68% Ti), 391 (100% O), 394 (98% O), 405 (88% O), 411 (100% O), 424 (100% O), 432 (92% O), 442 (100% O), 454 (92% O), 455 (99% O), 457 (100% O), 473 (98% O), 474 (92% O), 478 (100% O), 481 (94% O), 483 (97% O), 494 (98% O), 499 (100% O), 502 (91% O), 503 (79% O).", "Each element's frequency in cm⁻¹, if one of its atoms moved in every primitive cell, all in step, with the other atoms held, as a root mean square over sites and directions: Y 176, Ti 287 and O 381. The root mean square of all the frequencies at Γ, with the three acoustic ones as zero, is 331 cm⁻¹."]}, "run_times": {"this_calculation": ["VASP, BEEF-vdW forces in one displaced cell for Γ phonons, 20 runs (20 atoms, 392 k-points, spin-polarised): 38 min to 2.7 h each on 16 vCPUs, summing to 31 h."]}}